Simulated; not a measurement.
{"series": "on hydroxylated monoclinic ZrO₂(-111), with 4.5 bridging OH per nm²: first a precursor of Zr binds at O–H and loses NMe₂ as HNMe₂; and in this step one grafted NMe₂ takes a hydrogen from another and leaves as HNMe₂", "what_changes": "the rest of the precursor", "about": "These values are gathered from the members' own records, and the series may have further members that aren't given here. A pair of members is compared in the methods that have both. The methods disagree on it if two put it in opposite orders, each by more than any stated margin, and it's otherwise too close to tell if one is within that margin. Signs are counted likewise. A percentage is null where the mean size is within the margin. Agreement between methods doesn't show that they're right.", "quantities": [{"quantity": "the barrier from the lowest earlier minimum on the surface to the saddle, in eV", "methods_and_checks": ["Plane-wave PAW DFT on slabs in the DFT code, with no zero-point terms. A learned potential proposed the structures, r²SCAN+rVV10 converged them, and any other method is a single point on those. This sort of step hasn't been checked against measurements. Where 17 of our saddles' energies from the gas were set against experiments, mostly for small molecules on silicon and metals, r²SCAN+rVV10 was off by 0.38 eV on average (70% of their mean size), and too low in 16. On the same structures the error was 0.30 eV (55%) in rev-vdW-DF2, 0.28 eV (51%) in RPBE. RPBE has no dispersion term, so can put a state that dispersion binds, as it does a large adsorbed molecule, far too high. The methods' agreement is therefore also counted without it."], "members": [{"member": "Zr(NMe₂)₄", "r²SCAN+rVV10": 1.59, "HSE06-D3(BJ)": 1.59, "rev-vdW-DF2": 1.52, "RPBE": 1.53, "ωB97M-V": 1.77}, {"member": "ZrCp(NMe₂)₃", "r²SCAN+rVV10": 2.06, "HSE06-D3(BJ)": 2.12, "rev-vdW-DF2": 1.94, "RPBE": 1.96, "ωB97M-V": 2.24}], "agreement": {"margin": 0.03, "all methods but RPBE": {"on_each_member's_sign": {"agree": 2, "disagree": 0}, "on_each_pair's_order": {"agree": 1, "disagree": 0}}, "all methods": {"on_each_member's_sign": {"agree": 2, "disagree": 0}, "on_each_pair's_order": {"agree": 1, "disagree": 0}}, "HSE06-D3(BJ) against r²SCAN+rVV10": {"on_each_member's_sign": {"agree": 2, "disagree": 0}, "on_each_pair's_order": {"agree": 1, "disagree": 0}, "mean_difference": 0.03, "mean_absolute_difference_as_percent_of_the_mean_size": 1.6, "mean_absolute_difference_in_changes_between_members_as_percent_of_their_mean_size": 12.8}, "rev-vdW-DF2 against r²SCAN+rVV10": {"on_each_member's_sign": {"agree": 2, "disagree": 0}, "on_each_pair's_order": {"agree": 1, "disagree": 0}, "mean_difference": -0.095, "mean_absolute_difference_as_percent_of_the_mean_size": 5.2, "mean_absolute_difference_in_changes_between_members_as_percent_of_their_mean_size": 10.6}, "ωB97M-V against r²SCAN+rVV10": {"on_each_member's_sign": {"agree": 2, "disagree": 0}, "on_each_pair's_order": {"agree": 1, "disagree": 0}, "mean_difference": 0.18, "mean_absolute_difference_as_percent_of_the_mean_size": 9.9, "mean_absolute_difference_in_changes_between_members_as_percent_of_their_mean_size": 0.0}, "RPBE against r²SCAN+rVV10": {"on_each_member's_sign": {"agree": 2, "disagree": 0}, "on_each_pair's_order": {"agree": 1, "disagree": 0}, "mean_difference": -0.08, "mean_absolute_difference_as_percent_of_the_mean_size": 4.4, "mean_absolute_difference_in_changes_between_members_as_percent_of_their_mean_size": 8.5}}}, {"quantity": "the largest rise on the whole way from the reactants to the products, any desorption included, in eV", "methods_and_checks": ["Plane-wave PAW DFT on slabs in the DFT code, with no zero-point terms. A learned potential proposed the structures, r²SCAN+rVV10 converged them, and any other method is a single point on those. This sort of step hasn't been checked against measurements. Where 17 of our saddles' energies from the gas were set against experiments, mostly for small molecules on silicon and metals, r²SCAN+rVV10 was off by 0.38 eV on average (70% of their mean size), and too low in 16. On the same structures the error was 0.30 eV (55%) in rev-vdW-DF2, 0.28 eV (51%) in RPBE. RPBE has no dispersion term, so can put a state that dispersion binds, as it does a large adsorbed molecule, far too high. The methods' agreement is therefore also counted without it."], "members": [{"member": "Zr(NMe₂)₄", "r²SCAN+rVV10": 2.22, "HSE06-D3(BJ)": 2.15, "rev-vdW-DF2": 2.1, "RPBE": 1.53, "ωB97M-V": 2.25}, {"member": "ZrCp(NMe₂)₃", "r²SCAN+rVV10": 2.42, "HSE06-D3(BJ)": 2.32, "rev-vdW-DF2": 2.23, "RPBE": 1.96, "ωB97M-V": 2.47}], "agreement": {"margin": 0.03, "all methods but RPBE": {"on_each_member's_sign": {"agree": 2, "disagree": 0}, "on_each_pair's_order": {"agree": 1, "disagree": 0}}, "all methods": {"on_each_member's_sign": {"agree": 2, "disagree": 0}, "on_each_pair's_order": {"agree": 1, "disagree": 0}}, "HSE06-D3(BJ) against r²SCAN+rVV10": {"on_each_member's_sign": {"agree": 2, "disagree": 0}, "on_each_pair's_order": {"agree": 1, "disagree": 0}, "mean_difference": -0.085, "mean_absolute_difference_as_percent_of_the_mean_size": 3.7, "mean_absolute_difference_in_changes_between_members_as_percent_of_their_mean_size": 15.0}, "rev-vdW-DF2 against r²SCAN+rVV10": {"on_each_member's_sign": {"agree": 2, "disagree": 0}, "on_each_pair's_order": {"agree": 1, "disagree": 0}, "mean_difference": -0.155, "mean_absolute_difference_as_percent_of_the_mean_size": 6.7, "mean_absolute_difference_in_changes_between_members_as_percent_of_their_mean_size": 35.0}, "ωB97M-V against r²SCAN+rVV10": {"on_each_member's_sign": {"agree": 2, "disagree": 0}, "on_each_pair's_order": {"agree": 1, "disagree": 0}, "mean_difference": 0.04, "mean_absolute_difference_as_percent_of_the_mean_size": 1.7, "mean_absolute_difference_in_changes_between_members_as_percent_of_their_mean_size": 10.0}, "RPBE against r²SCAN+rVV10": {"on_each_member's_sign": {"agree": 2, "disagree": 0}, "on_each_pair's_order": {"agree": 1, "disagree": 0}, "mean_difference": -0.575, "mean_absolute_difference_as_percent_of_the_mean_size": 24.8, "mean_absolute_difference_in_changes_between_members_as_percent_of_their_mean_size": 115.0}}}, {"quantity": "the reaction energy, in eV", "methods_and_checks": ["Plane-wave PAW DFT on slabs in the DFT code, with no zero-point terms. A learned potential proposed the structures, r²SCAN+rVV10 converged them, and any other method is a single point on those. This sort of step hasn't been checked against measurements. Where 17 of our saddles' energies from the gas were set against experiments, mostly for small molecules on silicon and metals, r²SCAN+rVV10 was off by 0.38 eV on average (70% of their mean size), and too low in 16. On the same structures the error was 0.30 eV (55%) in rev-vdW-DF2, 0.28 eV (51%) in RPBE. RPBE has no dispersion term, so can put a state that dispersion binds, as it does a large adsorbed molecule, far too high. The methods' agreement is therefore also counted without it."], "members": [{"member": "Zr(NMe₂)₄", "r²SCAN+rVV10": 2.11, "HSE06-D3(BJ)": 1.98, "rev-vdW-DF2": 1.96, "RPBE": 1.05, "ωB97M-V": 2.13}, {"member": "ZrCp(NMe₂)₃", "r²SCAN+rVV10": 1.92, "HSE06-D3(BJ)": 1.81, "rev-vdW-DF2": 1.69, "RPBE": 0.46, "ωB97M-V": 1.97}], "agreement": {"margin": 0.03, "all methods but RPBE": {"on_each_member's_sign": {"agree": 2, "disagree": 0}, "on_each_pair's_order": {"agree": 1, "disagree": 0}}, "all methods": {"on_each_member's_sign": {"agree": 2, "disagree": 0}, "on_each_pair's_order": {"agree": 1, "disagree": 0}}, "HSE06-D3(BJ) against r²SCAN+rVV10": {"on_each_member's_sign": {"agree": 2, "disagree": 0}, "on_each_pair's_order": {"agree": 1, "disagree": 0}, "mean_difference": -0.12, "mean_absolute_difference_as_percent_of_the_mean_size": 6.0, "mean_absolute_difference_in_changes_between_members_as_percent_of_their_mean_size": 10.5}, "rev-vdW-DF2 against r²SCAN+rVV10": {"on_each_member's_sign": {"agree": 2, "disagree": 0}, "on_each_pair's_order": {"agree": 1, "disagree": 0}, "mean_difference": -0.19, "mean_absolute_difference_as_percent_of_the_mean_size": 9.4, "mean_absolute_difference_in_changes_between_members_as_percent_of_their_mean_size": 42.1}, "ωB97M-V against r²SCAN+rVV10": {"on_each_member's_sign": {"agree": 2, "disagree": 0}, "on_each_pair's_order": {"agree": 1, "disagree": 0}, "mean_difference": 0.035, "mean_absolute_difference_as_percent_of_the_mean_size": 1.7, "mean_absolute_difference_in_changes_between_members_as_percent_of_their_mean_size": 15.8}, "RPBE against r²SCAN+rVV10": {"on_each_member's_sign": {"agree": 2, "disagree": 0}, "on_each_pair's_order": {"agree": 1, "disagree": 0}, "mean_difference": -1.26, "mean_absolute_difference_as_percent_of_the_mean_size": 62.5, "mean_absolute_difference_in_changes_between_members_as_percent_of_their_mean_size": 210.5}}}]}